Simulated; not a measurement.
{"material": "amorphous Al₄₃Si₃₄Y₂₃ oxide", "nominal_atomic_percent": {"Al": 16.1, "O": 62.55, "Si": 12.73, "Y": 8.61}, "how_its_cells_were_made": "The learned potential PET-MAD-S 1.6 cooled 6 melts of about 101 atoms (starting temperature 3500 to 4100 K) at 78 to 90 K/ps, with its pressure corrected to DFT's, to 45% of their starting temperature, and then to 300 K in a few ps. VASP, in r²SCAN+rVV10 without spin, then relaxed each glass's atoms and volume at 0 K. Springs kept the hot anions from pairing. So fast a quench leaves more disorder than a real glass has, and the composition may really crystallise or unmix.", "cell": "Number 2 of 6. One cell's values scatter about the glass's.", "atoms_in_the_cell": {"Al": 17, "O": 65, "Si": 13, "Y": 9}, "structure": {"method": "A learned potential's quench, last relaxed in r²SCAN+rVV10 by our DFT code.", "cubic_cell_side_angstrom": 10.801, "positions_angstrom": {"Al": [[3.0, 6.52, 6.95], [5.15, 2.09, 7.62], [0.98, 0.8, 5.46], [9.14, 3.61, 4.76], [9.4, 0.67, 3.48], [0.82, 2.97, 7.11], [2.46, 4.41, 2.97], [2.26, 8.75, 8.63], [3.79, 10.27, 4.99], [2.69, 1.09, 9.1], [4.5, 8.8, 2.43], [3.35, 3.98, 8.73], [8.52, 6.38, 9.76], [5.42, 8.22, 5.41], [2.86, 6.09, 0.28], [2.7, 3.28, 0.68], [3.46, 0.55, 1.19]], "O": [[8.63, 9.95, 8.19], [0.02, 3.89, 5.54], [7.74, 7.94, 9.54], [0.57, 8.79, 0.74], [4.24, 0.56, 8.02], [4.44, 3.06, 6.26], [5.97, 2.94, 3.41], [4.11, 1.14, 4.47], [8.74, 1.96, 4.47], [9.47, 8.48, 6.23], [6.66, 5.93, 1.93], [10.35, 8.28, 9.34], [5.41, 9.98, 5.61], [6.26, 10.19, 9.66], [2.0, 10.48, 1.84], [4.57, 7.01, 6.34], [6.29, 6.97, 4.38], [7.93, 10.66, 3.06], [10.73, 10.72, 4.38], [1.17, 6.37, 0.95], [2.53, 4.46, 10.19], [10.8, 3.75, 8.48], [5.63, 3.95, 0.83], [4.75, 10.46, 2.0], [1.64, 10.39, 9.01], [3.6, 3.86, 4.13], [1.38, 5.46, 3.74], [6.2, 8.39, 2.18], [1.97, 5.27, 6.31], [9.75, 6.55, 0.18], [3.97, 2.24, 1.59], [8.84, 5.83, 8.09], [10.22, 1.47, 2.02], [3.31, 4.93, 1.62], [6.63, 1.79, 6.8], [0.96, 8.21, 3.19], [10.52, 6.47, 5.15], [4.69, 6.38, 10.73], [4.01, 8.69, 4.12], [4.76, 3.02, 9.01], [1.89, 7.37, 9.75], [2.17, 10.31, 5.63], [8.98, 9.99, 0.04], [7.9, 4.85, 4.58], [3.82, 0.1, 10.33], [3.13, 8.1, 1.55], [1.97, 7.95, 7.07], [8.67, 3.54, 6.61], [8.56, 7.34, 3.22], [3.76, 5.62, 8.22], [6.98, 8.2, 6.69], [6.98, 5.61, 10.09], [6.58, 1.62, 1.21], [6.64, 5.09, 7.17], [1.4, 3.27, 2.04], [10.15, 3.54, 0.35], [0.03, 1.41, 6.78], [1.94, 2.28, 5.39], [8.08, 10.64, 5.89], [9.88, 4.05, 2.96], [2.32, 2.6, 8.07], [4.11, 8.79, 8.73], [2.06, 1.73, 10.74], [8.29, 3.45, 9.1], [9.88, 1.48, 9.51]], "Si": [[8.9, 9.06, 9.54], [0.79, 5.27, 5.24], [10.55, 3.06, 1.87], [8.2, 9.32, 6.73], [9.87, 3.09, 9.61], [5.93, 5.47, 0.53], [4.77, 10.25, 9.17], [8.04, 4.42, 7.78], [1.72, 8.85, 1.92], [5.61, 2.69, 1.83], [7.01, 7.17, 2.89], [3.5, 2.53, 5.06], [0.4, 7.39, 10.58]], "Y": [[8.39, 6.6, 5.76], [0.64, 8.67, 5.31], [10.4, 6.34, 2.53], [6.96, 10.39, 1.08], [8.69, 1.39, 7.41], [0.26, 0.2, 0.08], [6.62, 0.91, 4.61], [5.59, 6.85, 8.52], [5.79, 4.59, 4.99]]}}, "density": {"method": "The volume that VASP's r²SCAN+rVV10 gave after the learned potential's quench.", "known_error": "It was 4% from the measured density (root mean square) in 45 oxide glasses and dense films.", "g_per_cm3": 3.51}, "thermal_conductivity": {"method": "Calculated by the harmonic theory of Allen and Feldman, in r²SCAN+rVV10 without spin, by our plane-wave PAW DFT code. That relaxed the cell's atoms again at its volume, to 0.003 eV/Å, and found its force constants by perturbation theory, at 500 eV and Γ. They were interpolated to 4×4×4 wavevectors, with the long-ranged forces of the Born charges. A mode's diffusivity sums its couplings to the others by the heat flux, and we gave that sum's delta function a Gaussian's standard deviation of 1.3 meV, which is four spacings of the lower half of the modes. The modes have Bose–Einstein statistics, and the structure is frozen at every temperature. Anharmonicity, the long free paths of sound waves, any electrons' heat and a film's interfaces are left out.", "known_error": "It usually reads low, and it failed its check on films. For about 55 bulk oxide glasses at room temperature, it gave a median 0.8 of the measured value, and 0.65 to 1.1 for eight in ten. About a quarter of those were measured as diffusivities, which we multiplied by our own heat capacities. For 19 oxide and nitride films the median was 0.8 too, but that range was 0.5 to 1.6, and it predicted the changes between one laboratory's films no better than assuming none. In–Zn and In–Ga–Zn oxides read 0.45 to 0.75, and no oxide of Hf or Zr could be checked. Other temperatures are nearly unchecked, and the cold values can be much lower still, as Si₃N₄'s was at 100 K.", "at_300_k_w_per_m_k": 0.942, "along_x_y_and_z_at_300_k_w_per_m_k": [0.923, 0.959, 0.944], "by_temperature_w_per_m_k": {"100 K": 0.442, "150 K": 0.634, "200 K": 0.77, "250 K": 0.869, "300 K": 0.942, "400 K": 1.04, "500 K": 1.09, "600 K": 1.13}}, "dielectric_response": {"method": "Perturbation theory in r²SCAN+rVV10 by our DFT code, on a shifted 2×2×2 mesh, with the ions' part from the harmonic modes at Γ. One soft mode can dominate that part in a cell.", "known_error": "These weren't themselves checked against measurements. In 356 oxide cells both constants were a median 2% above those of a method in VASP, whose static constant erred by about 25% against measured oxides. That one was 1.6 to 1.8 times too high for five of nine films with much La or Zr, and only 0.4 to 0.6 of the four highest measured constants, those of Nb₂O₅, SrTa₂O₆, LaLuO₃ and a bismuth borate.", "electronic_dielectric_constant": 2.91, "static_dielectric_constant": 8.74, "mean_born_charges_e": {"Al": 2.75, "O": -1.87, "Si": 3.2, "Y": 3.67}}, "run_times": ["r²SCAN+rVV10 relaxation, perturbation theory with a field and Allen–Feldman sums in our DFT code (104 atoms): 376 s on 16 vCPUs (AMD EPYC)."]}